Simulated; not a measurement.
{"formula": "Sb4Te3", "space_group": "R-3m", "property": "dilute substitutional solute", "of": {"solute": "Si"}, "method": {"name": "r²SCAN+rVV10 supercell, relaxed in a fixed cell and corrected for its strain", "program": "dft", "known_error": "In pure non-magnetic metals, plain r²SCAN missed 22 measured heats of solution by 0.13 eV on average and up to 0.5, 32 changes of volume by 0.6 Å³ and up to 3.8, with transition metals' the worst, and 18 bindings with a vacancy by 0.07 eV and up to 0.2, and all three heats at saturation were 0.3 to 0.7 eV too high; no compound was checked."}, "notes": ["One atom of Si took the place of one of Sb or Te in a supercell of 98 atoms that repeats every 11.4 Å, and the atoms were relaxed in the fixed cell. Each of seven unlike sites was calculated.", "An element's sites are numbered in the order in which the structure lists them.", "The values leave out spin–orbit coupling."], "caution": "Some of these results are doubtful; see the notes after them.", "values": {"replaces": "Sb", "site": ["Sb", "6c", 0, 0, 0.2507], "heat_of_solution_from_its_element_eV": 0.54, "chemical_potential_of_the_replaced_atom_for_that_heat_from_its_element_eV": 0.0, "heat_of_solution_at_saturation_eV": 0.58, "change_of_volume_Å3_per_solute_atom": -16.0}, "structure": {"cell": {"a": 4.302, "c": 84.315}, "sites": [["Sb", "6c", 0, 0, 0.0319], ["Sb", "6c", 0, 0, 0.2507], ["Sb", "6c", 0, 0, 0.3195], ["Sb", "6c", 0, 0, 0.4626], ["Te", "6c", 0, 0, 0.1058], ["Te", "6c", 0, 0, 0.1841], ["Te", "6c", 0, 0, 0.3958]], "relaxed_in": "r²SCAN+rVV10", "starting_structure": "a measured one from the Crystallography Open Database"}, "ground_state": {"method": "r²SCAN+rVV10", "program": "dft", "energy_above_hull_meV_per_atom": 2, "magnetic_order": "none"}, "notes_on_the_results": {"notes": ["Its heat of solution on Sb2 is 0.54 eV, counted from Si (space group Fd-3m). That is for the growth of the host that favours the solute most, with a chemical potential, counted from the element at 0 K, of 0.00 eV for Sb, in equilibrium with elemental Sb. The heat would be 0.55 eV on Sb4, 0.82 eV on Sb3, 0.93 eV on Sb1, 0.95 eV on Te3, 1.06 eV on Te1 and 1.21 eV on Te2, in the growth that favours each. At saturation the heat on Sb2 is 0.58 eV, with chemical potentials, counted from the elements at 0 K, of −0.04 eV for Si and 0.00 eV for Sb, in equilibrium with elemental Sb, solid Sb₈Te₉ and solid SbSiTe₃ from OQMD. That heat depends on how stable solid SbSiTe₃ really is, for which only a predicted structure was used. The higher the heat at saturation, the less dissolves.", "With the Si on Sb2, relaxing moves the nearest atoms: 6 Te by 0.05 to 0.19 Å inwards. The Si ends 0.09 Å off the site, and as nearest neighbours has 6 Te at 2.78 to 3.16 Å. By the cell's stress and the host's bulk modulus, each atom of Si would shrink the crystal by 16.0 Å³, or 50% of a mean atom's volume. This state has no moments, and no run started with one on the solute.", "On Sb4 the Si would change the volume by −16.2 Å³, and has 6 Te at 2.77 to 3.17 Å. On Sb3 it would change the volume by −18.1 Å³, and has 6 Sb at 2.70 to 3.32 Å. On Sb1 it would change the volume by −17.8 Å³, and has 3 Sb at 2.71 Å. On Te3 it would change the volume by −19.5 Å³, and has 6 Sb at 2.72 to 3.28 Å.", "No site between the atoms was calculated. Each cell was relaxed again after the Si had been pushed 0.3 Å off its place, so that no symmetry could hold it. That gained no more than 0.02 eV. A lower form may still have been missed. Zero-point motion and the entropy of vibrations are left out.", "Only the neutral solute was calculated. The host's bands only touch or overlap slightly, so the real crystal may have a gap, and a charged solute may then cost less.", "The remaining notes are on the crystal's structure and ground state.", "The ground state's bands, in r²SCAN+rVV10, touch or overlap only slightly, and that functional can close a real gap."]}, "run_times": {"this_property": ["Choice of a supercell: 2 s on 16 vCPUs (AMD EPYC).", "r²SCAN+rVV10 single point (14 atoms, 168 k-points): 2.4 min on 4 vCPUs (Intel Xeon 6975P-C).", "r²SCAN+rVV10 single point, 16 runs: from 25 s (14 atoms, 168 k-points) to 4.8 min (98 atoms, 24 k-points) on 16 vCPUs (AMD EPYC), summing to 46 min.", "r²SCAN+rVV10 relaxation in a fixed cell, 21 runs (98 atoms, 4 k-points): from 74 s (6 steps) to 3.2 min (8 steps) on 16 vCPUs (AMD EPYC), summing to 46 min.", "Together these used 25 vCPU-hours.", "Its runs, timed or not, include those on the perfect crystal, but not any shared ones behind its elements' energies and its competing phases."]}}